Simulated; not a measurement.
{"formula": "SrCu2GeS4", "space_group": "Pmn2_1", "property": "spin–orbit splittings at the band edges", "method": {"name": "r²SCAN with spin–orbit coupling", "program": "dft", "known_error": "In our tests on 11 semiconductors with no atom heavier than tellurium, r²SCAN's split-off energies were typically 5% under the measured ones (in Carrier and Wei, arXiv:cond-mat/0403409), while its gaps are usually too narrow, and its spin splittings have had only one test against measurement (Sakano et al., arXiv:1205.3005)."}, "notes": ["The bands, and so the gap, were made self-consistent with spin–orbit coupling, with no atom moved.", "Coordinates of k are in the reciprocal axes of the conventional cell.", "The remaining notes are on the crystal's structure and ground state.", "r²SCAN puts Cu's and Ag's filled d levels too high, so such a compound's gap is typically 0.6 to 1.1 eV too narrow, and can close."], "values": {"r²SCAN_gap_without_the_coupling_eV": 1.5, "r²SCAN_gap_with_the_coupling_eV": 1.5, "valence_top_at": "zone-boundary point k = (0, 0.5, 0)", "conduction_bottom_at": "Γ", "valence_spin_splitting_meV": 0, "valence_spin_splitting_coefficient_α_eV_Å": "under 0.05", "conduction_spin_splitting_meV": 0, "conduction_spin_splitting_coefficient_α_eV_Å": "under 0.05"}, "measured": ["Measured on Cu2SrGeS4 (trigonal): band gap 2.8 eV."], "structure": {"cell": {"a": 8.662, "b": 6.229, "c": 6.295}, "sites": [["Sr", "2a", 0, 0.246, 0], ["Cu", "4b", 0.2502, 0.6912, 0.0043], ["Ge", "2a", 0, 0.8006, 0.4914], ["S", "2a", 0, 0.1542, 0.54], ["S", "2a", 0, 0.7625, 0.137], ["S", "4b", 0.1993, 0.6431, 0.6486]], "relaxed_in": "r²SCAN", "starting_structure": "a calculated one from the Alexandria database"}, "ground_state": {"method": "r²SCAN", "program": "dft", "energy_above_hull_meV_per_atom": 53, "magnetic_order": "none"}, "notes_on_the_results": {"notes": ["Without the coupling, neither edge is a threefold level that lies clear of the other bands, so no split-off energy is given.", "Spins at the valence edge: the band's two branches lie within 1 meV of each other. Near the zone-boundary point k = (0, 0.5, 0) they have no splitting that is linear in k, or one with a coefficient under 0.05 eV Å. The fit gives about 0.042, which is too small to be resolved here.", "Spins at the conduction edge: the band's two branches lie within 1 meV of each other. Near Γ they have no splitting that is linear in k, or one with a coefficient under 0.05 eV Å. The fit gives about 0.013, which is too small to be resolved here.", "The remaining notes are on the crystal's structure and ground state.", "The crystal lies 53 meV per atom above another structure of this formula, one from the Materials Project in space group P3_221."]}, "run_times": {"this_property": ["r²SCAN+SOC single point with band energies (16 atoms, 36 k-points, with a search for the band edges over many further k-points): 87 s on 16 vCPUs (AMD EPYC)."]}}